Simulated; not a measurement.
{"material": "amorphous SiO₂/largely crystalline HfO₂ with an oxide layer of 75% Zr and 25% Dy", "family": "dipole layers between amorphous silica and largely crystalline hafnia", "design": {"dopant": "Dy", "codopant": "Zr", "share": 75}, "added_cations_1e14_per_cm2": {"Dy": 1.81, "Zr": 5.44}, "method": "Learned potentials made this structure. NEP89 quenched the two films, and PET-MAD relaxed them, and then, with every mass set to 25 u, melted the middle of the stack at 5000 K, held it at 3200 K for 4.5 ps, cooled it to 1400 K in 9 ps and then to 100 K, and relaxed it. r²SCAN in our DFT code at 500 eV (PAW, Γ point, dipole correction) then relaxed it for up to 12 steps, towards 0.12 eV/Å. Atoms tagged 0 stayed where the potentials put them, and those tagged 2 moved as one body. The undoped stacks' and crystalline oxides' values were calculated beforehand in our DFT code, with the same PAW files. A threshold shift is the vacuum step of a blank, which is the same stack with a layer of HfO₂, less this stack's. The learned potential is poor for open 4f shells, so it melted Y in place of Dy, and only the DFT relaxation tells the two apart. There Dy is trivalent, with its 4f electrons held in the core, so their levels are left out of the gap.", "check_against_measurements": "This method missed its check: for six elements, differences between mean shifts were 0.32 V off, where 0.25 was allowed and predicting no change gives 0.44. That supports a large change's direction, and not its size. The other quantities are unchecked. Measured with Dy alone, in other stacks: about −0.25 V from a 1 nm cap, of which an unknown share reached the interface (Van Elshocht et al., Journal of Vacuum Science and Technology B 27, 209, 2009). No measured shift was compared for Zr.", "limits": "There is no silicon channel, gate metal or fixed charge, and the layer was put at the interface by hand. The potentials have no explicit long-range electrostatics. PET-MAD's energies favour large dipoles more than r²SCAN's do, so it probably exaggerates differences between layers. The slab's free faces can set its gap. The melt's height is fixed by an assumed volume for each oxide, which the added thickness mostly repeats.", "note": "This is one small glass. Its step scatters from glass to glass by 0.6 to 1.2 V, depending on the layer, so only the mean of many is a prediction. A state's shares are as our DFT code divides it among the atoms, and another division would give other shares.", "caution": "Some of these results are doubtful; see the notes after them.", "zero_of_the_shifts": "The blank only adds HfO₂ to HfO₂, which should shift nothing, yet its vacuum step lies 0.26 ± 0.05 V from that of the stack with no layer, for an unknown cause. So the zero of these shifts is unsure by about that much, and those from the blank were mostly more negative than the measured ones. This layer's mean shift is negative from the blank and positive from the stack with no layer, so the calculation doesn't show which way it moves a threshold.", "threshold_shift_of_all_cells_V": {"mean": -0.199, "standard_error": 0.063, "cells": 128, "mean_from_the_stack_with_no_layer": 0.065}, "r2SCAN": {"vacuum_step_hafnia_less_silica_eV": -2.118, "slab_gap_eV": 3.86, "highest_filled_state_shares": {"O": 0.95, "Si": 0.03, "Hf": 0.0, "Zr": 0.0, "Dy": 0.02}, "lowest_empty_state_shares": {"O": 0.3, "Si": 0.0, "Hf": 0.12, "Zr": 0.57, "Dy": 0.0}, "threshold_shift_V": 0.618, "largest_force_left_eV_per_angstrom": 0.107, "dopants": {"Dy": {"effective_coordination_number": 4.31, "oxygen_bond_angstrom": 2.196, "share_of_its_oxygens_on_Si": 0.7, "share_of_its_oxygens_on_Hf": 0.2}, "Zr": {"effective_coordination_number": 5.46, "oxygen_bond_angstrom": 2.098, "share_of_its_oxygens_on_Si": 0.37, "share_of_its_oxygens_on_Hf": 0.63}}, "Si_O_Si_bridges": 40, "oxygens_on_one_Si": 16, "O_O_bonds": 0}, "structure_from_the_learned_potentials": {"cell_angstrom": [10.5, 10.5, 29.0], "elements": "O Si O O O O Si O O O Si O O O Si O O Si O Si O Si O O O Si O Si Si O Si Si O O O O Si O O O O O Si O O O O O Si Si Si Si O O O O O O O O Si O O Si Si Si O O Si O Si O O Hf O Hf Hf Hf Hf O Hf O Hf Hf O O Hf O Hf O Hf O Hf O O Hf O O O Hf O Hf O O O O O O O O O O Hf O O O O O O O O O O O Hf Hf Hf O Hf O O Hf O O O O Hf O Hf O Hf O O O Zr O O Zr Zr Dy O O O Zr O O Zr O O Dy Zr O O O O O O", "tags": "01010000100110100100010101110100001000111101111011010101101111101001001111221122122112121211222211111221222112212122211112221221111212111222212111111111111111111111111", "positions_angstrom": [[2.121, 7.28, 5.108], [6.159, 8.89, 9.794], [10.264, 1.556, 7.844], [6.185, 4.798, 14.151], [2.691, 8.242, 7.598], [8.355, 8.876, 6.663], [4.831, 10.38, 5.992], [0.05, 10.174, 5.883], [5.376, 1.776, 11.754], [6.27, 8.581, 8.231], [0.687, 0.964, 6.62], [2.396, 8.905, 11.591], [1.329, 2.666, 9.882], [10.127, 7.461, 5.48], [1.149, 7.86, 11.34], [0.096, 8.623, 7.895], [5.405, 4.219, 6.258], [5.659, 4.64, 9.8], [1.073, 3.748, 7.448], [0.381, 2.865, 8.603], [3.674, 9.359, 5.414], [8.456, 4.098, 10.173], [3.021, 3.514, 5.585], [7.288, 7.959, 10.468], [0.8, 4.905, 5.125], [6.115, 4.085, 15.624], [9.24, 2.163, 13.825], [2.536, 8.159, 16.34], [0.868, 6.426, 5.692], [4.442, 3.692, 10.273], [1.425, 3.586, 5.873], [3.498, 0.993, 8.215], [4.831, 1.484, 5.518], [4.603, 10.494, 7.585], [4.637, 8.54, 10.19], [6.742, 6.724, 6.501], [9.913, 8.779, 6.433], [4.023, 2.496, 7.817], [10.262, 8.599, 11.6], [2.84, 2.404, 11.928], [3.622, 1.07, 9.823], [8.562, 3.362, 11.625], [6.857, 8.356, 6.745], [6.052, 5.661, 11.006], [0.57, 3.599, 12.385], [9.588, 3.664, 9.148], [8.595, 5.691, 10.458], [1.055, 6.288, 7.311], [6.036, 0.309, 11.972], [7.419, 6.546, 11.185], [1.317, 7.613, 8.201], [9.526, 3.466, 12.929], [0.813, 2.128, 5.47], [7.732, 6.84, 12.727], [2.126, 0.716, 7.362], [4.19, 7.217, 12.41], [3.956, 8.961, 16.312], [6.137, 9.443, 5.749], [7.005, 3.759, 9.524], [1.358, 7.313, 9.788], [3.988, 8.611, 11.688], [0.439, 1.07, 11.787], [6.496, 2.537, 15.506], [5.452, 5.758, 6.872], [4.082, 2.238, 10.906], [3.242, 7.932, 6.08], [4.287, 6.706, 6.265], [6.534, 10.345, 10.456], [4.372, 2.923, 6.274], [5.309, 5.519, 8.478], [1.275, 2.378, 11.507], [1.248, 6.62, 12.441], [9.475, 4.743, 18.335], [9.661, 8.518, 19.705], [2.578, 3.366, 21.87], [4.328, 4.78, 22.356], [4.424, 5.75, 18.491], [9.543, 3.35, 19.794], [4.328, 10.027, 22.37], [6.082, 5.892, 22.076], [6.051, 8.35, 19.796], [9.576, 3.362, 21.874], [0.828, 4.778, 22.356], [2.478, 8.558, 19.752], [4.28, 4.517, 20.159], [2.577, 0.64, 22.074], [7.736, 0.501, 18.28], [4.326, 8.653, 23.842], [9.702, 8.66, 16.151], [7.824, 3.405, 23.829], [0.775, 5.804, 18.366], [4.3, 9.754, 20.261], [9.578, 2.111, 23.458], [2.577, 8.614, 21.886], [4.324, 3.408, 23.827], [0.829, 10.026, 22.37], [9.598, 9.827, 18.061], [7.382, 4.964, 16.273], [0.903, 7.235, 19.864], [2.42, 3.728, 16.231], [7.85, 9.782, 20.127], [7.83, 4.778, 22.36], [0.827, 6.212, 23.887], [8.949, 1.535, 16.963], [4.328, 0.969, 23.886], [6.075, 3.368, 21.872], [6.075, 8.615, 21.886], [0.886, 4.508, 20.152], [7.844, 4.432, 20.332], [0.828, 0.968, 23.888], [0.83, 3.406, 23.827], [7.903, 7.551, 16.406], [2.578, 7.359, 23.466], [2.988, 2.111, 17.935], [7.833, 6.212, 23.89], [9.578, 0.635, 22.079], [6.08, 0.64, 22.076], [2.532, 7.29, 17.8], [7.818, 7.281, 19.645], [6.029, 1.775, 18.258], [8.057, 2.007, 19.652], [9.579, 5.89, 22.072], [9.576, 8.611, 21.885], [4.328, 6.213, 23.886], [6.21, 3.184, 19.774], [7.826, 10.025, 22.372], [6.078, 2.116, 23.457], [4.61, 4.473, 16.287], [2.606, 3.188, 19.719], [6.193, 4.762, 18.524], [2.503, 10.132, 18.4], [2.579, 2.116, 23.456], [5.852, 7.163, 17.881], [2.576, 5.892, 22.071], [4.253, 7.238, 19.855], [9.831, 7.227, 17.93], [7.878, 6.068, 17.982], [7.828, 0.967, 23.892], [9.579, 7.358, 23.466], [0.828, 8.653, 23.842], [6.08, 7.361, 23.467], [4.299, 2.013, 20.155], [7.823, 8.652, 23.843], [9.379, 10.03, 14.771], [4.336, 0.662, 18.696], [0.957, 5.08, 16.397], [9.408, 4.814, 13.858], [8.039, 1.259, 15.167], [5.948, 8.587, 16.331], [4.274, 5.999, 14.011], [0.775, 9.711, 20.279], [7.147, 10.226, 16.264], [1.202, 9.131, 16.346], [0.989, 0.88, 17.6], [2.464, 7.104, 15.108], [5.92, 7.317, 14.832], [0.863, 5.794, 14.169], [2.641, 4.652, 18.222], [7.272, 0.351, 13.018], [9.466, 10.294, 12.539], [7.809, 6.27, 14.574], [4.833, 9.805, 12.45], [0.677, 2.117, 19.186], [9.913, 7.109, 14.894], [2.521, 4.502, 14.392], [1.286, 2.078, 16.098], [5.938, 9.721, 18.33]]}, "structure_after_r2SCAN": {"cell_angstrom": [10.5, 10.5, 29.0], "elements": "O Si O O O O Si O O O Si O O O Si O O Si O Si O Si O O O Si O Si Si O Si Si O O O O Si O O O O O Si O O O O O Si Si Si Si O O O O O O O O Si O O Si Si Si O O Si O Si O O Hf O Hf Hf Hf Hf O Hf O Hf Hf O O Hf O Hf O Hf O Hf O O Hf O O O Hf O Hf O O O O O O O O O O Hf O O O O O O O O O O O Hf Hf Hf O Hf O O Hf O O O O Hf O Hf O Hf O O O Zr O O Zr Zr Dy O O O Zr O O Zr O O Dy Zr O O O O O O", "tags": "01010000100110100100010101110100001000111101111011010101101111101001001111221122122112121211222211111221222112212122211112221221111212111222212111111111111111111111111", "positions_angstrom": [[2.121, 7.28, 5.108], [6.082, 8.798, 9.788], [10.264, 1.556, 7.844], [6.081, 4.422, 13.939], [2.691, 8.242, 7.598], [8.355, 8.876, 6.663], [4.831, 10.38, 5.992], [0.05, 10.174, 5.883], [5.318, 1.66, 11.783], [6.27, 8.581, 8.231], [0.687, 0.964, 6.62], [2.321, 8.737, 11.663], [1.331, 2.666, 9.874], [10.127, 7.461, 5.48], [1.104, 7.684, 11.327], [0.096, 8.623, 7.895], [5.405, 4.219, 6.258], [5.607, 4.542, 9.746], [1.073, 3.748, 7.448], [0.381, 2.865, 8.603], [3.674, 9.359, 5.414], [8.383, 3.973, 10.098], [3.021, 3.514, 5.585], [7.181, 7.822, 10.452], [0.8, 4.905, 5.125], [6.003, 3.698, 15.402], [9.166, 1.844, 13.677], [2.44, 7.773, 16.136], [0.868, 6.426, 5.692], [4.401, 3.591, 10.257], [1.425, 3.586, 5.873], [3.498, 0.993, 8.215], [4.831, 1.484, 5.518], [4.603, 10.494, 7.585], [4.55, 8.471, 10.161], [6.742, 6.724, 6.501], [9.913, 8.779, 6.433], [4.023, 2.496, 7.817], [10.204, 8.398, 11.576], [2.791, 2.292, 11.925], [3.595, 1.0, 9.822], [8.477, 3.114, 11.487], [6.857, 8.356, 6.745], [5.99, 5.494, 11.008], [0.465, 3.41, 12.367], [9.566, 3.644, 9.102], [8.52, 5.549, 10.464], [1.055, 6.288, 7.311], [5.94, 0.172, 11.98], [7.335, 6.41, 11.158], [1.317, 7.613, 8.201], [9.394, 3.173, 12.816], [0.813, 2.128, 5.47], [7.654, 6.7, 12.694], [2.126, 0.716, 7.362], [4.178, 7.07, 12.334], [3.85, 8.595, 16.123], [6.137, 9.443, 5.749], [6.942, 3.662, 9.418], [1.361, 7.248, 9.765], [3.918, 8.476, 11.67], [0.404, 0.918, 11.626], [6.381, 2.148, 15.311], [5.452, 5.758, 6.872], [4.047, 2.147, 10.914], [3.242, 7.932, 6.08], [4.287, 6.706, 6.265], [6.475, 10.229, 10.483], [4.372, 2.923, 6.274], [5.309, 5.519, 8.478], [1.242, 2.244, 11.455], [1.19, 6.363, 12.322], [9.374, 4.286, 18.104], [9.568, 8.055, 19.475], [2.481, 2.881, 21.635], [4.231, 4.296, 22.121], [4.323, 5.294, 18.263], [9.449, 2.876, 19.551], [4.231, 9.543, 22.134], [5.986, 5.408, 21.84], [5.935, 7.883, 19.565], [9.48, 2.878, 21.639], [0.731, 4.293, 22.121], [2.382, 8.095, 19.515], [4.175, 4.043, 19.922], [2.481, 0.156, 21.838], [7.658, 0.06, 18.098], [4.23, 8.169, 23.606], [9.586, 8.31, 15.926], [7.727, 2.92, 23.593], [0.659, 5.353, 18.137], [4.215, 9.284, 20.026], [9.482, 1.627, 23.223], [2.48, 8.13, 21.651], [4.228, 2.924, 23.592], [0.732, 9.541, 22.134], [9.491, 9.378, 17.849], [7.258, 4.558, 16.088], [0.816, 6.766, 19.646], [2.336, 3.321, 15.996], [7.764, 9.32, 19.912], [7.733, 4.293, 22.124], [0.731, 5.728, 23.652], [8.869, 1.147, 16.826], [4.232, 0.484, 23.651], [5.978, 2.883, 21.637], [5.979, 8.131, 21.651], [0.779, 4.038, 19.925], [7.761, 3.98, 20.093], [0.732, 0.483, 23.652], [0.734, 2.922, 23.591], [7.802, 7.168, 16.23], [2.482, 6.874, 23.23], [2.91, 1.675, 17.701], [7.737, 5.727, 23.654], [9.481, 0.15, 21.843], [5.983, 0.156, 21.84], [2.436, 6.89, 17.58], [7.713, 6.827, 19.442], [5.942, 1.329, 18.047], [7.949, 1.546, 19.478], [9.482, 5.406, 21.836], [9.479, 8.127, 21.649], [4.231, 5.729, 23.65], [6.111, 2.729, 19.546], [7.73, 9.541, 22.136], [5.982, 1.631, 23.221], [4.512, 4.078, 16.089], [2.505, 2.728, 19.479], [6.093, 4.322, 18.326], [2.409, 9.702, 18.202], [2.482, 1.632, 23.22], [5.744, 6.726, 17.676], [2.48, 5.408, 21.836], [4.146, 6.766, 19.646], [9.724, 6.779, 17.724], [7.783, 5.626, 17.793], [7.732, 0.482, 23.656], [9.483, 6.874, 23.23], [0.732, 8.169, 23.606], [5.983, 6.876, 23.232], [4.185, 1.539, 19.935], [7.727, 8.168, 23.607], [9.337, 9.714, 14.565], [4.243, 0.21, 18.467], [0.852, 4.651, 16.168], [9.229, 4.498, 13.749], [7.947, 0.896, 15.013], [5.841, 8.196, 16.146], [4.177, 5.644, 13.775], [0.676, 9.244, 20.048], [7.098, 9.814, 16.062], [1.098, 8.74, 16.152], [0.926, 0.447, 17.348], [2.375, 6.712, 14.917], [5.776, 6.88, 14.717], [0.765, 5.417, 13.982], [2.53, 4.219, 17.995], [7.177, 0.132, 13.016], [9.393, 10.144, 12.363], [7.719, 5.912, 14.446], [4.731, 9.68, 12.448], [0.592, 1.662, 18.952], [9.835, 6.736, 14.744], [2.446, 4.14, 14.201], [1.22, 1.652, 15.857], [5.863, 9.275, 18.12]]}, "notes_on_the_results": {"known_limit": "Where our DFT code holds a lanthanide's 4f shell in the core, it uses pslibrary's PAW files with an added f projector. That projector was set by agreement with VASP, so a repeat in VASP isn't wholly independent. "}, "run_times": ["melt and quench of 2 cells with the learned potential PET-MAD, 64 runs (167 atoms): 2,020 to 5,222 s each on 4 vCPUs (AMD EPYC, Intel Xeon).", "r²SCAN relaxation in our DFT code, 128 runs (167 atoms): 122 to 805 s each on 16 vCPUs (AMD EPYC, Intel Xeon).", "HSE06 single point in our DFT code, 4 runs (167 atoms): 458 to 646 s each on 16 vCPUs (AMD EPYC)."]}